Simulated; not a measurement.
{"formula": "Cs4NaPu3Br12", "space_group": "Im-3m", "property": "relaxed structure and formation energy", "method": {"name": "r²SCAN+rVV10", "program": "dft", "known_error": "On compounds of Pa to Cm in our tests, with or without rVV10, it missed over 50 measured formation enthalpies by 0.07 to 0.08 eV per atom and 147 volumes by 2.2% on average."}, "notes": ["A learned potential took the relaxation's first steps, and DFT finished it. No distortion of lower symmetry was looked for, except any that an order of spins or orbitals brings, so the crystal may be unstable against one.", "The values with spin–orbit coupling rest on a further run, with no atom moved and the spins started along c. All the others leave it out. With Pa to Cm we haven't tested the coupling's effect on the formation energy against measurement, and it can differ much between functionals and between programs.", "The hull is built from a list of measured and predicted phases of these elements, in the same method. Most of those were relaxed by a learned potential and then loosely by DFT, which in a few left the potential's cell as it was.", "In our tests the cohesive energies of Th to Cm missed by up to 1 eV per atom.", "The density takes Pu's mass number as 244.", "The states at the Fermi level are averaged over about 0.1 eV.", "A label such as Br1 counts that element's sites, in the structure's order.", "The formation energy is relative to bcc Cs, bcc Na, distorted δ-Pu (not its usual form, antiferromagnetic in r²SCAN+rVV10, unlike the real metal) and solid Br₂.", "Our list of phases has no other structure of this formula, so none was compared.", "A partly filled 5f shell has several states in r²SCAN, and a calculation can end in one that is up to 0.1 eV per atom above the lowest, with another gap and another ranking of the magnetic orders. In our tests, r²SCAN's volumes for metals with moments on plutonium ran from 6% too small to 10% too large. In our tests, r²SCAN put plutonium's dihalides, Pu₂Cl₅ and Pu₂Br₅ 50 to 150 meV per atom below mixtures of the metal and the trihalide. That is doubtful, since a study of the phase diagram of Pu and PuCl₃ found no lower chloride (Los Alamos report LADC-5728).", "The moments on plutonium are the spins alone, without the orbital moment, which opposes the spin and is usually as large or larger. The real moments on plutonium, and their order, may be quite different, and in many such metals they vanish. With five 5f electrons plutonium's real moment is about 1 μB at most, and with six it is zero, so a larger spin here doesn't mean a larger real moment.", "Plutonium has no stable isotope, so this crystal is radioactive.", "DFT can miss strong correlation in the 5f bands of plutonium, so the real states at the Fermi level may be quite different.", "Without a U, r²SCAN+rVV10 can turn an insulating oxide or halide with moments into a metal.", "r²SCAN+rVV10 can give a metal moments that are too large, or that the real one lacks, and can choose the wrong order."], "caution": "Some of these results are doubtful; see the notes after them.", "structure": {"cell": {"a": 11.577}, "sites": [["Cs", "8c", 0.25, 0.25, 0.25], ["Na", "2a", 0, 0, 0], ["Pu", "6b", 0, 0.5, 0.5], ["Br", "12d", 0.25, 0, 0.5], ["Br", "12e", 0.2499, 0, 0]], "relaxed_in": "r²SCAN+rVV10", "before_relaxation": {"source": "a calculated one from the Alexandria database", "space_group": "Im-3m", "cell": {"a": 11.742}, "sites": [["Cs", "8c", 0.25, 0.25, 0.25], ["Na", "2a", 0, 0, 0], ["Pu", "6b", 0, 0.5, 0.5], ["Br", "12d", 0.25, 0, 0.5], ["Br", "12e", 0.2527, 0, 0]]}}, "values": {"formation_energy_eV_per_atom": -1.958, "energy_above_hull_meV_per_atom": 6, "cohesive_energy_eV_per_atom": 3.61, "band_gap_eV": 0.0, "states_at_fermi_level_per_eV_per_atom": 0.45, "unenhanced_sommerfeld_coefficient_mJ_per_K2_per_mol_of_atoms": 1.07, "density_g_per_cm3": 4.81, "volume_Å3_per_atom": 38.79, "magnetic_order": "ferromagnetic", "kind_of_order_is_decided_in_this_method": true, "net_moment_μB_per_formula_unit": 17.0, "formation_energy_with_spin_orbit_eV_per_atom": -1.918, "band_gap_with_spin_orbit_eV": 0.0, "states_at_fermi_level_with_spin_orbit_per_eV_per_atom": 0.46, "dimensions_of_bonding": 3, "is_polar": false, "nearest_neighbours_Å": {"Na–Br": 2.89, "Pu–Br": 2.89, "Cs–Br": 4.09}, "neighbours": {"Cs": "12 Br at 4.09 Å [CsBr₁₂ cuboctahedron]", "Na": "6 Br at 2.89 Å [NaBr₆ octahedron]", "Pu": "6 Br (4 at 2.89 and 2 at 2.90 Å) [PuBr₆ octahedron]", "Br1": "2 Pu at 2.89 Å (180° apart) and 4 Cs at 4.09 Å", "Br2": "1 Na at 2.89 Å, 1 Pu at 2.90 Å and 4 Cs at 4.09 Å"}, "lowest_mixture_of_other_formulas": [{"formula": "Cs4Pu6Br19", "space_group": "I23", "share_of_atoms": 0.677, "formation_energy_eV_per_atom": -1.986, "structure_is_from": "Alexandria"}, {"formula": "CsBr", "space_group": "Pm-3m", "share_of_atoms": 0.213, "formation_energy_eV_per_atom": -2.06, "structure_is_from": "the Materials Project"}, {"formula": "NaBr", "space_group": "Fm-3m", "share_of_atoms": 0.1, "formation_energy_eV_per_atom": -1.8, "structure_is_from": "the Materials Project"}, {"formula": "Pu", "share_of_atoms": 0.01}], "energy_above_that_mixture_meV_per_atom": 6}, "notes_on_the_results": {"notes": ["Through its 6 Br, Na shares corners with 6 Pu. Through its 6 Br, Pu shares corners with 2 Na and 4 Pu (Pu–Br–Pu 180°). That count leaves out Cs.", "A distortion to a lower symmetry strains the crystal by up to 0.2% and shifts atoms by up to 0.05 Å, which is averaged out in the structure that is given."]}, "run_times": {"relaxation_and_ground_state": ["The learned potential PET-OMat, first guess at the structure, which DFT may not use (20 atoms): 5 s on 4 vCPUs (AMD EPYC).", "r²SCAN+rVV10 single point, 3 runs (20 atoms, spin-polarised): from 56 s (32 k-points, light settings) to 2.4 min (3×3×3 k-mesh) on 4 vCPUs, summing to 5.1 min.", "r²SCAN+rVV10 single point, 10 runs (spin-polarised, light settings): from 20 s (20 atoms, 3×3×3 k-mesh) to 4.7 min (80 atoms, 8 k-points) on 16 vCPUs, summing to 16 min.", "r²SCAN+rVV10 single point (20 atoms, 5×5×5 k-mesh, spin-polarised): 10 min on 32 vCPUs (Intel Xeon).", "r²SCAN+rVV10 relaxation, 4 runs (20 atoms, spin-polarised): from 2.1 min (5×5×5 k-mesh, 2 steps) to 7.8 min (4×4×4 k-mesh, 7 steps) on 16 vCPUs (Intel Xeon), summing to 18 min.", "r²SCAN+rVV10 single point, with its SCF unconverged (20 atoms, 5×5×5 k-mesh, spin-polarised): 15 min on 16 vCPUs (Intel Xeon).", "r²SCAN+rVV10 single point with band energies, 2 runs (20 atoms, 5×5×5 k-mesh, spin-polarised): 2.5 min (bands at 6 k-points) and 4.6 min (bands at 43 k-points) on 16 vCPUs (Intel Xeon).", "r²SCAN+rVV10 single point with density of states (20 atoms, 3×3×3 k-mesh, 6×6×6 k-mesh for the density of states, spin-polarised): 96 s on 16 vCPUs (Intel Xeon).", "r²SCAN+rVV10+SOC single point with density of states (20 atoms, 3×3×3 k-mesh, 6×6×6 k-mesh for the density of states): 97 min on 16 vCPUs (Intel Xeon).", "Together these used 47 vCPU-hours."]}}